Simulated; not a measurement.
{"formula": "CsPbCoCl5", "space_group": "C2/c", "property": "Bader charges", "method": {"name": "r²SCAN+U+rVV10 (U = 2.3 eV on Co), with Bader's analysis of the density", "program": "our DFT code", "known_error": "In our tests on over 100 crystals, our DFT code's and VASP's mean charges of an element differed by 0.01 e in the median, and by about 0.3 e at most, in perchlorates, where our DFT code's match a calculation with all the electrons."}, "notes": ["A Bader charge is not an oxidation state: in a salt it's usually smaller, and in an alloy it also counts how the atoms share the space.", "Our own script averages the atoms' charges, and gives any maximum of the density on a bond between two like atoms of a non-metal or metalloid to those atoms.", "The values leave out spin–orbit coupling.", "The remaining notes are on the crystal's structure and ground state.", "In our tests on five chlorides and bromides, the gap in r²SCAN with a U was up to 1.5 eV too narrow.", "With spin–orbit coupling a gap in r²SCAN+U+rVV10 is usually too narrow, so it needn't be nearer the real one than the gap without.", "r²SCAN+U+rVV10 can choose the wrong magnetic order, or give one to a crystal that really has none."], "values": {"mean_charges_e": {"Cs": 0.88, "Pb": 1.35, "Co": 1.24, "Cl": -0.69}, "mean_basin_volumes_Å3": {"Cs": 38.8, "Pb": 24.6, "Co": 13.2, "Cl": 35.3}}, "structure": {"cell": {"a": 9.234, "b": 12.662, "c": 9.849, "beta": 114.88}, "sites": [["Cs", "4e", 0, 0.3578, 0.25], ["Pb", "4a", 0, 0, 0], ["Co", "4e", 0, 0.6895, 0.25], ["Cl", "4e", 0, 0.0979, 0.25], ["Cl", "8f", 0.1113, 0.2109, 0.6258], ["Cl", "8f", 0.1791, 0.414, 0.9371]], "relaxed_in": "r²SCAN+U+rVV10 (U = 2.3 eV on Co)", "starting_structure": "a calculated one from the Alexandria database"}, "ground_state": {"method": "r²SCAN+U+rVV10", "program": "our DFT code", "energy_above_hull_meV_per_atom": 84, "magnetic_order": "antiferromagnetic"}, "notes_on_the_results": {"notes": ["The basins leave out 3% of the cell, where the density is under 0.001 electrons per bohr³."]}, "run_times": {"this_property": ["Our DFT code, r²SCAN+U+rVV10 single point with Bader charges (16 atoms, 84 k-points, spin-polarised): 2.0 min on 16 vCPUs (Intel Xeon)."]}}